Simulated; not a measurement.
{"material": "Hf0.5Zr0.5O2 with Ga on 3.12% of the cation sites and P on 3.12% of the cation sites, stress-free", "series": ["Hf0.5Zr0.5O2 with 1 Ga on cation sites and 1 X on cation sites, in a cell of 32 formula units, stress-free: the element X changes", "Hf0.5Zr0.5O2 with 1 X on cation sites and 1 P on cation sites, in a cell of 32 formula units, stress-free: the element X changes", "Fluorite oxides with 1 Ga on cation sites and 1 P on cation sites, in a cell of 32 formula units, stress-free: the host changes", "Hf0.5Zr0.5O2 with n Ga on cation sites and n P on cation sites, in a cell of 32 formula units, stress-free: the number n changes"], "method": "Plane-wave PAW DFT in our DFT code, with static nuclei, in a neutral periodic cell of 32 formula units, Hf15Zr15GaPO64. Structures were searched with the learned potential PET-MAD, which also proposed the steps, and relaxed on r²SCAN+rVV10's forces at the k-point (¼, ¼, ¼). Values in r²SCAN, PBEsol and LDA are each relaxed again in that functional, on its own lattice, and HSE06's are single points on the r²SCAN+rVV10 structures. Energies, gaps and charges are taken on four k-points that include Γ, after a search for lower electronic states, which also tries spin in the main method, and in the others if the gap is narrow. A gap is between the last filled and the first empty level there, a defect's included. The smooth cutoff is centred at 570 eV, or 510 eV in HSE06. The cell's edges are free and its angles held. The polar phase's long axis is a, its polar and spacer layers alternate along b, and its polar axis is c. Space groups are those of the pure oxides. The starting state was tested for a plateau by relaxing its atoms further, towards 0.001 eV/Å, and then its cell if they moved, and any fall of over 0.5 meV per formula unit was kept. The reversed states and any minimum on a route weren't tested so. The cations are in one fixed quasi-random arrangement. VASP 6.6.1 repeated the r²SCAN+rVV10 points at (¼, ¼, ¼) and 600 eV. Coordinations are Hoppe's effective ones, with their weighted bond lengths. The dopants' and vacancies' sites aren't searched again in the reversed state, so it can differ in energy. Uniform reversal is a climbing elastic band on which the rows of anions along c are held in step, as is the ions' net shift along a and b. The atoms are otherwise free. A barrier is its top over the starting state. That top wasn't tested for a second unstable direction, so a lower way may lie beside it. The polarisation is half the charge that a reversal moves along c, by Berry phases. Those phases, and the images' and the reversed state's energies, are at (¼, ¼, ¼). The steepest slope is the field along c at which the band's own path would run downhill throughout. Nothing is relaxed in a field, so it only estimates the intrinsic coercive field. Real films switch by nuclei and moving walls, at lower fields. The free path holds no atoms, and its barrier depends on the cell's size. It was searched with PET-MAD, on which its way between the saddles rests. The other methods have only the saddle that is highest in the main one.", "known_errors": ["The checks against measurements give mean differences, for r²SCAN+rVV10 unless another method is named. Our marks were set beforehand. A value's is in brackets, and changes between compositions or stresses have to be within 50% of their size, with 80% going the right way.", "The polarisation by the tetragonal route, against spontaneous ones inferred from Y-doped HfO2 films: 12% off on 3 values (mark 20%). This met our marks.", "That polarisation, against √3 times the remanent one of (111) HfO2 films with Ce, Y or Zr: 2.1 times as large on 5 values (mark 20%); the changes are 46% off; 2 of 2 go the right way. This missed our marks. A remanent value counts only the part of a film that is polar and switches.", "The steepest slope of a uniform reversal's energy against its polarisation, on the route where it's least, against the coercive fields along c of (111) HfO2 films with Ce, Y or Zr: 7.7 times as large on 5 values (mark 50%). This missed our marks. Films switch by nuclei and moving walls.", "Barriers have no measured values. Other dopants weren't checked, nor the effects of vacancies or strain.", "VASP's r²SCAN+rVV10 differs by 4% on 22 barriers (of 74 meV per formula unit on average).", "In undoped crystals, on 24 barriers (of 106 meV per formula unit on average), the differences from the RPA are 5% for r²SCAN+rVV10, 7% for r²SCAN, 5% for PBEsol, 9% for LDA and 12% for HSE06.", "The free path is searched twice, the second time harder, and the lower sound one is kept. ", "Our DFT code warns that the Berry phases' mesh is coarse, but 2×2×4 k-points changed 15 polarisations by 0.3% at most.", "Another quasi-random arrangement of the dopants changed 48 uniform barriers by 11% on average, and 37 meV per formula unit at most."], "starting_state": {"r²SCAN+rVV10": {"a_b_c_A": [5.265, 5.035, 5.064], "volume_per_cation_site_A3": 33.56, "by_element": {"Ga": {"coordination": 5.0, "bond_A": 1.992, "bader_charge_e": 2.0}, "Hf": {"coordination": 6.5, "bond_A": 2.119, "bader_charge_e": 2.73}, "Zr": {"coordination": 6.5, "bond_A": 2.138, "bader_charge_e": 2.69}, "P": {"coordination": 4.0, "bond_A": 1.567, "bader_charge_e": 3.84}, "O": {"coordination": 3.1, "bond_A": 2.087, "bader_charge_e": -1.36}}, "mean_anion_shifts_from_fluorite_A": {"tetragonal_along_a": 0.371, "polar_along_c": 0.242, "antipolar_along_c": 0.282}}, "gap_eV": {"r²SCAN+rVV10": 4.39, "HSE06": 5.53}}, "uniform_reversal": {"by the tetragonal structure": {"motion": "The threefold oxygens go back through their fluorite sites, and the same layers end polar.", "barrier_meV_per_formula_unit": {"r²SCAN+rVV10": 41.7, "HSE06": 40.5, "r²SCAN+rVV10 in VASP": 42.8}, "polarisation_uC_per_cm2": {"r²SCAN+rVV10": 44.6, "r²SCAN": 42.1, "PBEsol": 45.4, "LDA": 48.6}, "steepest_slope_as_a_field_there_and_back_MV_per_cm": {"r²SCAN+rVV10": [25.5, 47.1], "r²SCAN": [30.2, 49.8], "PBEsol": [20.3, 40.9], "LDA": [15.9, 41.3]}, "reversed_state's_energy_meV_per_formula_unit": {"r²SCAN+rVV10": -4.8, "r²SCAN": -7.4, "PBEsol": -5.3, "LDA": -3.2}, "r²SCAN+rVV10": {"tetragonal_minimum": "a distorted one, in which only 63% of the Hf and Zr that could have eight bonds keep them", "note": "A structure on the way lies below both polar states, so they're only metastable against it.", "anions'_mean_travel_against_the_cations_A": 0.481, "effective_charge_of_an_anion_over_that_travel_e": -1.94, "images": {"charge_switched_uC_per_cm2": [0.0, 4.9, 9.8, 14.9, 20.3, 25.4, 30.9, 35.9, 39.3, 43.2, 45.6, 46.9, 55.1, 63.4, 71.5, 77.6, 83.6, 89.3], "energy_meV_per_formula_unit": [0.0, 4.3, 12.7, 19.8, 21.8, 17.8, 20.4, 41.8, 7.5, -9.8, -13.4, -7.1, 3.0, 7.8, 5.1, -1.1, -4.8], "largest_force_left_eV_per_A": 0.07}}, "top": {"r²SCAN+rVV10": {"a_b_c_A": [5.2, 5.079, 5.066], "volume_per_cation_site_A3": 33.45, "by_element": {"Ga": {"coordination": 4.0, "bond_A": 1.863, "bader_charge_e": 2.0}, "Hf": {"coordination": 6.4, "bond_A": 2.125, "bader_charge_e": 2.73}, "Zr": {"coordination": 6.6, "bond_A": 2.145, "bader_charge_e": 2.69}, "P": {"coordination": 3.3, "bond_A": 1.56, "bader_charge_e": 3.73}, "O": {"coordination": 3.1, "bond_A": 2.094, "bader_charge_e": -1.36}}, "mean_anion_shifts_from_fluorite_A": {"tetragonal_along_a": 0.296, "polar_along_c": 0.028, "antipolar_along_c": 0.057}}, "gap_eV": {"r²SCAN+rVV10": 4.52, "HSE06": 5.68}}}, "with the layers changing roles": {"motion": "The spacer layers turn polar as the polar ones turn into spacers. Halfway is the Pbcn structure, or the tetragonal one where the antipolar shift vanishes.", "barrier_meV_per_formula_unit": {"r²SCAN+rVV10": 73.4, "r²SCAN": 49.9, "PBEsol": 67.6, "HSE06": 40.0, "r²SCAN+rVV10 in VASP": 77.8}, "HSE06_along_the_band": {"about": "The r²SCAN+rVV10 top is image 7, where the start is 0. HSE06 was run on each inner image whose r²SCAN+rVV10 energy over the start is positive and exceeds 80% of HSE06's at that top, and its highest counts as its top. Its own path wasn't relaxed.", "energy_by_image_meV_per_formula_unit": {"4": 38.5, "5": 38.4, "6": 34.9, "7": 39.9, "8": 40.0, "9": 39.5, "10": 37.6, "11": 30.7}}, "another_way": "In r²SCAN+rVV10 this band keeps an antipolar shift halfway, as the Pbcn structure does. So this route's other values aren't for the lowest way to that state. It's also under the other routes' barriers to reversal.", "polarisation_uC_per_cm2": {"r²SCAN+rVV10": 44.0, "r²SCAN": 41.5, "PBEsol": 45.2, "LDA": 47.8}, "steepest_slope_as_a_field_there_and_back_MV_per_cm": {"r²SCAN+rVV10": [25.6, 23.2], "r²SCAN": [27.7, 24.0], "PBEsol": [20.5]}, "reversed_state's_energy_meV_per_formula_unit": {"r²SCAN+rVV10": -9.1, "r²SCAN": -11.1, "PBEsol": -8.7, "LDA": -7.8}, "no_field": "In LDA the band takes another way, or is too irregular for one.", "antipolar_shift_near_halfway_A": {"r²SCAN+rVV10": 0.31, "r²SCAN": 0.36, "PBEsol": 0.33, "LDA": 0.01}, "r²SCAN+rVV10": {"anions'_mean_travel_against_the_cations_A": 0.474, "effective_charge_of_an_anion_over_that_travel_e": -1.94, "images": {"charge_switched_uC_per_cm2": [0.0, 4.7, 6.2, 17.9, 27.2, 34.8, 40.3, 47.5, 51.9, 56.0, 61.2, 68.4, 75.8, 82.2, 88.0], "energy_meV_per_formula_unit": [0.0, 17.9, 22.8, 39.3, 59.0, 69.3, 71.9, 73.6, 70.7, 66.2, 57.5, 42.3, 25.7, -2.6, -9.1], "largest_force_left_eV_per_A": 0.07}}, "top": {"r²SCAN+rVV10": {"a_b_c_A": [5.52, 4.975, 5.111], "volume_per_cation_site_A3": 35.09, "by_element": {"Ga": {"coordination": 5.6, "bond_A": 1.987, "bader_charge_e": 2.04}, "Hf": {"coordination": 5.7, "bond_A": 2.076, "bader_charge_e": 2.73}, "Zr": {"coordination": 5.7, "bond_A": 2.098, "bader_charge_e": 2.7}, "P": {"coordination": 5.0, "bond_A": 1.705, "bader_charge_e": 3.68}, "O": {"coordination": 2.8, "bond_A": 2.055, "bader_charge_e": -1.36}}, "mean_anion_shifts_from_fluorite_A": {"tetragonal_along_a": 0.495, "polar_along_c": -0.019, "antipolar_along_c": 0.307}}, "gap_eV": {"r²SCAN+rVV10": 4.77, "HSE06": 5.91}}}, "across the cation planes": {"motion": "The threefold oxygens go on through a plane of cations, by the Pbcm structure. That moves charge the opposite way to the other two routes.", "barrier_meV_per_formula_unit": {"r²SCAN+rVV10": 150.2, "r²SCAN": 164.0, "PBEsol": 151.8, "LDA": 147.0, "HSE06": 182.9, "r²SCAN+rVV10 in VASP": 152.5}, "polarisation_uC_per_cm2": {"r²SCAN+rVV10": 77.2, "r²SCAN": 78.8, "PBEsol": 76.5, "LDA": 76.0}, "steepest_slope_as_a_field_there_and_back_MV_per_cm": {"r²SCAN+rVV10": [32.9, 32.4], "r²SCAN": [34.0, 34.0], "PBEsol": [31.7, 32.2], "LDA": [31.4, 32.3]}, "reversed_state's_energy_meV_per_formula_unit": {"r²SCAN+rVV10": 2.4, "r²SCAN": 1.9, "PBEsol": 2.3, "LDA": 2.9}, "r²SCAN+rVV10": {"anions'_mean_travel_against_the_cations_A": 0.787, "effective_charge_of_an_anion_over_that_travel_e": -2.05, "images": {"charge_switched_uC_per_cm2": [0.0, 9.7, 22.8, 36.2, 57.3, 76.1, 97.1, 119.0, 133.3, 145.8, 154.3], "energy_meV_per_formula_unit": [0.0, 12.7, 77.6, 87.9, 133.5, 150.2, 133.4, 93.6, 67.9, 12.6, 2.4], "largest_force_left_eV_per_A": 0.08}}, "top": {"r²SCAN+rVV10": {"a_b_c_A": [5.257, 4.968, 5.005], "volume_per_cation_site_A3": 32.68, "by_element": {"Ga": {"coordination": 4.7, "bond_A": 1.965, "bader_charge_e": 2.0}, "Hf": {"coordination": 6.0, "bond_A": 2.106, "bader_charge_e": 2.71}, "Zr": {"coordination": 6.2, "bond_A": 2.131, "bader_charge_e": 2.68}, "P": {"coordination": 3.9, "bond_A": 1.56, "bader_charge_e": 3.85}, "O": {"coordination": 2.9, "bond_A": 2.066, "bader_charge_e": -1.35}}, "mean_anion_shifts_from_fluorite_A": {"tetragonal_along_a": 0.353, "polar_along_c": 0.623, "antipolar_along_c": 0.619}}, "gap_eV": {"r²SCAN+rVV10": 4.15, "HSE06": 5.29}}}}, "easiest_uniform_route": {"r²SCAN+rVV10": "with the layers changing roles", "note": "r²SCAN+rVV10 counts the second band with the layers changing roles. The other methods have only the first bands."}, "lowest_free_path_found": {"search": "PET-MAD relaxed 14 paths, towards 3 reversed states. The one that was kept, by its r²SCAN+rVV10 top, began as the route with the layers changing roles, taken as a moving front. It has 2 high summits in PET-MAD, of which r²SCAN+rVV10 refined 1. No path began from the second, lower band with the layers changing roles, which might have led to a lower one.", "barrier_meV_per_formula_unit": {"r²SCAN+rVV10": 22.2, "r²SCAN": 23.7, "PBEsol": 17.0, "LDA": 13.5, "HSE06": 24.9, "r²SCAN+rVV10 in VASP": 23.1}, "PET-MAD": {"deepest_well_on_the_way_under_both_polar_states_meV_per_formula_unit": 16}, "r²SCAN+rVV10": {"barrier_eV_per_cell": 0.71, "barrier_over_the_lowest_uniform_one": 0.64, "rows_of_oxygen_at_the_top": {"under a fifth of the way": 16, "on their way": 0, "over four fifths of the way": 0}}, "top": {"r²SCAN+rVV10": {"a_b_c_A": [5.272, 5.021, 5.055], "volume_per_cation_site_A3": 33.45, "by_element": {"Ga": {"coordination": 5.1, "bond_A": 1.991, "bader_charge_e": 2.01}, "Hf": {"coordination": 6.4, "bond_A": 2.116, "bader_charge_e": 2.73}, "Zr": {"coordination": 6.5, "bond_A": 2.137, "bader_charge_e": 2.69}, "P": {"coordination": 4.0, "bond_A": 1.63, "bader_charge_e": 3.63}, "O": {"coordination": 3.2, "bond_A": 2.091, "bader_charge_e": -1.36}}, "mean_anion_shifts_from_fluorite_A": {"tetragonal_along_a": 0.382, "polar_along_c": 0.237, "antipolar_along_c": 0.261}}, "gap_eV": {"r²SCAN+rVV10": 4.29, "HSE06": 5.41}}}, "changes": {"from": "Hf0.5Zr0.5O2, stress-free", "the barrier to uniform reversal by the tetragonal structure, in meV per formula unit": {"r²SCAN+rVV10": -20.5, "HSE06": -18.9, "methods_agree_on_the_sign": "yes"}, "the barrier to uniform reversal with the layers changing roles, in meV per formula unit": {"r²SCAN+rVV10": -24.9, "r²SCAN": -20.2, "PBEsol": -29.7, "HSE06": -14.3, "methods_agree_on_the_sign": "yes among these, but there is no value in LDA"}, "the barrier to uniform reversal across the cation planes, in meV per formula unit": {"r²SCAN+rVV10": 2.0, "r²SCAN": 2.2, "PBEsol": -0.6, "LDA": -1.3, "HSE06": 1.4, "methods_agree_on_the_sign": "too close to tell"}, "the barrier on the lowest free path found, in meV per formula unit": {"r²SCAN+rVV10": -34.6, "r²SCAN": -37.7, "PBEsol": -39.3, "LDA": -42.4, "methods_agree_on_the_sign": "yes", "note": "The two paths lead to different reversed states, by different routes, which the methods can rank differently."}, "the polarisation that reverses by the tetragonal structure, in μC/cm²": {"r²SCAN+rVV10": -9.2, "r²SCAN": -9.9, "PBEsol": -9.1, "LDA": -8.1, "methods_agree_on_the_sign": "yes"}, "the polarisation that reverses across the cation planes, in μC/cm²": {"r²SCAN+rVV10": 9.9, "r²SCAN": 10.3, "PBEsol": 9.5, "LDA": 9.3, "methods_agree_on_the_sign": "yes"}}, "r²SCAN+rVV10_structure_at_the_top_by_the_tetragonal_structure": {"cell_A": [[10.4, 0.0, 0.0], [0.0, 10.159, 0.0], [0.0, 0.0, 10.132]], "fractional_positions": {"Ga": "0.0009 0.0193 0.0098", "Hf": "0.0042 0.9999 0.5138; 0.0086 0.2586 0.7688; 0.9811 0.5175 0.5242; 0.0000 0.7779 0.2524; 0.2502 0.2373 0.5171; 0.2271 0.7408 0.4969; 0.5057 0.2413 0.2693; 0.4975 0.2387 0.7593; 0.5190 0.5066 0.0102; 0.5110 0.4815 0.5268; 0.4944 0.7415 0.2512; 0.7546 0.0199 0.7706; 0.7605 0.2503 0.0239; 0.7739 0.2477 0.5177; 0.7461 0.7662 0.0178", "Zr": "0.0010 0.2560 0.2583; 0.9995 0.5275 0.0361; 0.0024 0.7623 0.7824; 0.2399 0.0120 0.2465; 0.2526 0.9901 0.7611; 0.2629 0.2508 0.0024; 0.2438 0.5003 0.7440; 0.2641 0.7371 0.9997; 0.5022 0.0009 0.0073; 0.4863 0.9771 0.5030; 0.4883 0.7366 0.7420; 0.7395 0.9942 0.2753; 0.7406 0.5041 0.2712; 0.7578 0.5101 0.7781; 0.7515 0.7640 0.5333", "P": "0.2638 0.4402 0.2795", "O": "0.1621 0.1739 0.1562; 0.0969 0.1335 0.3993; 0.1515 0.1213 0.6474; 0.1036 0.1225 0.9007; 0.1238 0.4260 0.1499; 0.1671 0.3596 0.3642; 0.1014 0.3711 0.6110; 0.1728 0.3523 0.8558; 0.1196 0.6861 0.1219; 0.0600 0.6556 0.4064; 0.1352 0.6220 0.6359; 0.1129 0.6122 0.8843; 0.0785 0.9359 0.1506; 0.1444 0.8856 0.3819; 0.0994 0.8684 0.6303; 0.1576 0.8621 0.8797; 0.4044 0.1335 0.1326; 0.3494 0.1116 0.3874; 0.4001 0.1130 0.6322; 0.3564 0.1164 0.8817; 0.3461 0.3801 0.1658; 0.3921 0.3687 0.3946; 0.3585 0.3600 0.6445; 0.4240 0.3572 0.9174; 0.4042 0.6366 0.1117; 0.2822 0.5796 0.3306; 0.3811 0.6162 0.6061; 0.3625 0.6105 0.8656; 0.3397 0.8824 0.1316; 0.3871 0.8349 0.3931; 0.3432 0.8608 0.6347; 0.4097 0.8667 0.8841; 0.6547 0.1346 0.1496; 0.5955 0.1075 0.3915; 0.6541 0.1461 0.6468; 0.6056 0.1458 0.8994; 0.5937 0.3866 0.1668; 0.6465 0.3640 0.4200; 0.5967 0.3979 0.6921; 0.6843 0.4139 0.9369; 0.6487 0.6341 0.1385; 0.5587 0.5981 0.3712; 0.6345 0.6290 0.6322; 0.6074 0.6461 0.8856; 0.5913 0.8830 0.1465; 0.6366 0.8589 0.3933; 0.5983 0.8841 0.6474; 0.6613 0.9055 0.9059; 0.9080 0.1368 0.1168; 0.8514 0.1319 0.3739; 0.9070 0.1310 0.6305; 0.8492 0.1629 0.8680; 0.8565 0.3769 0.1530; 0.9084 0.3746 0.4011; 0.8503 0.3813 0.6501; 0.9280 0.4007 0.8913; 0.8876 0.6256 0.1698; 0.8125 0.6091 0.4230; 0.8890 0.6361 0.6579; 0.8607 0.6508 0.9049; 0.8390 0.8701 0.1573; 0.8865 0.8793 0.4046; 0.8519 0.8840 0.6591; 0.9086 0.9029 0.9034"}}, "notes_on_the_results": {"doubts": ["In LDA the band with the layers changing roles settled on another way than in r²SCAN+rVV10, so its top (27.6 meV per formula unit) isn't counted as this route's barrier."]}, "run_times": ["tighter r²SCAN+rVV10 relaxations of the phases in our DFT code, 12 runs (96 atoms): 63 to 124 s each on 8 vCPUs (AMD EPYC 9755, Intel Xeon 6975P-C).", "one route's r²SCAN+rVV10 relaxations and elastic bands in our DFT code, with starts and steps from PET-MAD, 5 runs (96 atoms): 1,225 to 4,691 s each on 8 vCPUs (AMD EPYC 9755).", "a search for paths with PET-MAD, and its r²SCAN+rVV10 saddles in our DFT code, 2 runs (96 atoms): 1,111 to 1,642 s each on 16 vCPUs (AMD EPYC 9755).", "r²SCAN+rVV10 single points in our DFT code, with a search for lower electronic states and Bader charges (96 atoms): 1,972 s on 8 vCPUs (AMD EPYC 9755).", "the phases, bands and saddle relaxed again in r²SCAN, in our DFT code, with steps from PET-MAD (96 atoms): 2,700 s on 8 vCPUs (AMD EPYC 9755).", "tighter r²SCAN relaxations of the phases in our DFT code (96 atoms): 373 s on 8 vCPUs (AMD EPYC 9755).", "r²SCAN single points in our DFT code, with a search for lower electronic states (96 atoms): 829 s on 8 vCPUs (AMD EPYC 9755).", "the phases, bands and saddle relaxed again in PBEsol, in our DFT code, with steps from PET-MAD (96 atoms): 2,567 s on 8 vCPUs (AMD EPYC 9755).", "tighter PBEsol relaxations of the phases in our DFT code (96 atoms): 234 s on 8 vCPUs (AMD EPYC 9755).", "PBEsol single points in our DFT code, with a search for lower electronic states (96 atoms): 195 s on 8 vCPUs (AMD EPYC 9755).", "the phases, bands and saddle relaxed again in LDA, in our DFT code, with steps from PET-MAD (96 atoms): 3,469 s on 8 vCPUs (AMD EPYC 9755).", "tighter LDA relaxations of the phases in our DFT code (96 atoms): 285 s on 8 vCPUs (AMD EPYC 9755).", "LDA single points in our DFT code, with a search for lower electronic states (96 atoms): 249 s on 8 vCPUs (AMD EPYC 9755).", "HSE06 single points in our DFT code, with a search for lower electronic states, 2 runs (96 atoms): 66 to 77 s each on one H100.", "r²SCAN+rVV10 single points in our DFT code, with a search for lower electronic states and Berry phases (96 atoms): 3,100 s on 8 vCPUs (AMD EPYC 9755).", "r²SCAN single points in our DFT code, with a search for lower electronic states and Berry phases (96 atoms): 3,738 s on 8 vCPUs (AMD EPYC 9755).", "PBEsol single points in our DFT code, with a search for lower electronic states and Berry phases (96 atoms): 696 s on 8 vCPUs (AMD EPYC 9755).", "LDA single points in our DFT code, with a search for lower electronic states and Berry phases (96 atoms): 637 s on 8 vCPUs (AMD EPYC 9755).", "r²SCAN+rVV10 single points in our DFT code, with a search for lower electronic states, 3 runs (96 atoms): 184 to 318 s each on 8 vCPUs (AMD EPYC 9755)."]}